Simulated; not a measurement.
{"formula": "Zn2(BO3)(OH)", "space_group": "P2_1", "property": "surface energy and band edges", "of": {"face": "(1 0 -1)", "termination": "OH, with Zn at 1.30 Å beneath it as cut"}, "method": {"name": "r²SCAN on a slab, with HSE06 for the band edges that are marked so", "program": "dft", "known_error": "In our tests on ten faces, ionisation energies were on average 0.4 eV off in HSE06 and 0.8 in r²SCAN, and up to 1.1 and 1.7 too low (MgO), and seven faces' affinities 0.3 and 0.4 eV off on average, and up to 0.9 and 1.2; the surface energy is untested."}, "notes": ["The band edges are the crystal's own, and leave out the face's states in the gap.", "The cut parts a slightly buckled plane of atoms, and a face that ends in the whole plane can have very different values.", "The slab is bare and stoichiometric. A learned potential (PET-OMat) chose its cut and starting positions, from which r²SCAN relaxed it, with its middle held. A reconstruction may have been missed.", "The remaining notes are on the crystal's structure and ground state.", "The gap in r²SCAN is typically 20 to 30% too narrow, by our tests."], "caution": "Some of these results are doubtful; see the notes after them.", "values": {"surface_energy_J_per_m2": 0.65, "ionisation_energy_eV": 5.63, "electron_affinity_eV": 2.05, "ionisation_energy_hse06_eV": 6.5, "electron_affinity_hse06_eV": 1.53, "gap_at_face_eV": 3.32, "empty_surface_states_below_conduction_bottom_eV": 0.25, "tensile_surface_stress_averaged_over_directions_N_per_m": 2.4, "outer_atoms_move_out_from_slab_middle_A": {"O": -0.73, "H": 0.06}}, "structure": {"cell": {"a": 5.668, "b": 4.922, "c": 6.808, "beta": 98.31}, "sites": [["Zn", "2a", 0.0572, 0, 0.1454], ["Zn", "2a", 0.4273, 0.5171, 0.6277], ["H", "2a", 0.0208, 0.6783, 0.5345], ["B", "2a", 0.3268, 0.5021, 0.2078], ["O", "2a", 0.0822, 0.5174, 0.6089], ["O", "2a", 0.1553, 0.6375, 0.0816], ["O", "2a", 0.3456, 0.2243, 0.1922], ["O", "2a", 0.4719, 0.6376, 0.3549]], "relaxed_in": "r²SCAN", "starting_structure": "a calculated one from the Open Quantum Materials Database", "slab": {"atoms": 80, "thickness_A": 23.3, "surface_cell": {"a": 4.92, "b": 8.21, "gamma": 90.0}}}, "ground_state": {"method": "r²SCAN", "program": "dft", "energy_above_hull_meV_per_atom": 9, "magnetic_order": "none"}, "notes_on_the_results": {"notes": ["Relaxing moves O atoms by up to 1.7 Å, so the values are of a face that has rearranged, and may no longer end as it was cut.", "The cut breaks 5.0 Zn–O (1.94 Å) bonds per nm², besides 5.0 H···O (1.98 Å) hydrogen bonds, for the two new faces together.", "Another cut of this face gives 0.65 J/m²."]}, "run_times": {"this_property": ["The learned potential PET-OMat, first guess at the structure, which DFT may not use (16 atoms): 10 s on 4 vCPUs (Intel Xeon).", "The learned potential PET-OMat, screening and relaxations of candidate slabs, 3 runs (at most 128 atoms): from 2.8 min (1 face) to 7.8 min (13 faces) on 16 vCPUs, summing to 13 min.", "r²SCAN relaxation in a fixed cell, 8 runs (cell with vacuum): from 21 s (32 atoms, 12 k-points, 11 steps) to 55 s (96 atoms, 8 k-points, 6 steps) on 16 vCPUs (Intel Xeon), summing to 5.7 min.", "r²SCAN single point, 8 runs: from 13 s (16 atoms, 90 k-points) to 45 s (48 atoms, 6 k-points, cell with vacuum) on 4 vCPUs (Intel Xeon), summing to 3.4 min.", "r²SCAN single point, 7 runs (cell with vacuum): from 12 s (48 atoms, 20 k-points) to 40 s (96 atoms, 10 k-points) on 16 vCPUs, summing to 2.6 min.", "r²SCAN single point with band energies, 4 runs (cell with vacuum): from 47 s (48 atoms, 20 k-points, bands at 28 k-points) to 82 s (80 atoms, 15 k-points, bands at 22 k-points) on 16 vCPUs, summing to 3.9 min.", "r²SCAN single point with band energies, 2 runs (16 atoms, bands at 1 k-point): 9 s (36 k-points) and 9 s (48 k-points) on 4 vCPUs (Intel Xeon).", "HSE06 single point with band energies (16 atoms, 36 k-points, bands at 1 k-point): 11 s on 16 vCPUs (AMD EPYC).", "HSE06 single point, 4 runs (cell with vacuum): from 29 s (32 atoms, 9 k-points) to 81 s (48 atoms, 6 k-points) on 16 vCPUs (Intel Xeon), summing to 3.9 min.", "Together these used 8.2 vCPU-hours.", "These runs were for 4 cuts of its faces together."]}}